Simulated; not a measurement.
{"formula": "Ni2GaO4", "space_group": "Fd-3m", "property": "surface energy and work function", "of": {"face": "(1 1 1)", "terminations": ["Ni, with Ga at 0.59 Å beneath it as cut", "Ga, with 4 O at 0.64 Å beneath it as cut"]}, "method": {"name": "r²SCAN on a slab", "program": "dft", "known_error": "In our r²SCAN tests on four faces of Fe and Ni, work functions were 0.25 to 1.0 eV too low, and Fe's mean surface energy matched measurement; other magnets' are untested."}, "notes": ["The slab was started in the crystal's magnetic order, and no other was tried at the face.", "The surface stress is rough: in our test on one face of a metal, it went from 0.8 to 1.9 N/m with the mesh and the thickness.", "The moments are sizes, for each element's outermost atoms, however deep those lie. Each is within a sphere whose radius is about 0.4 of its atom's shortest bond, so a change in that bond at the face changes the value by that alone.", "The cut breaks 10.3 Ni–O (1.99 Å) and 6.9 Ga–O (1.87 Å) bonds per nm², for the two new faces together.", "The slab's two sides differ, so its energy and stress are their means, and any pair of numbers is in the order of the terminations.", "The slab's atoms weren't shaken in DFT, so any distortion that orders the orbitals at the face may have been missed. In our tests with a U on six faces whose ions have a choice of orbitals, shaking lowered two surface energies, by 12 and 23%.", "The slab is bare and stoichiometric. A learned potential (PET-OMat) chose its cut and starting positions, from which r²SCAN relaxed it, with its middle held. A reconstruction may have been missed, and no other thickness was tried.", "The remaining notes are on the crystal's structure and ground state.", "Without a U, r²SCAN can turn an insulating oxide or halide with moments into a metal.", "r²SCAN can give a metal moments that are too large, or that the real one lacks, and can choose the wrong order."], "caution": "Some of these results are doubtful; see the notes after them.", "values": {"mean_surface_energy_J_per_m2": 1.96, "work_function_eV": [2.8, 5.93], "mean_tensile_surface_stress_averaged_over_directions_N_per_m": -1.3, "outer_atoms_move_out_from_slab_middle_A": [{"Ni": -0.04}, {"Ga": -0.53}], "moment_within_spheres_of_topmost_atoms_μB": [{"Ni": 1.43}, {"Ni": 0.97}], "their_moment_within_spheres_in_the_crystal_μB": [{"Ni": 1.33}, {"Ni": 1.33}]}, "structure": {"origin_choice": 2, "cell": {"a": 8.191}, "sites": [["Ni", "16c", 0, 0, 0], ["Ga", "8b", 0.375, 0.375, 0.375], ["O", "32e", 0.2431, 0.2431, 0.2431]], "relaxed_in": "r²SCAN", "starting_structure": "a calculated one from the Open Quantum Materials Database", "slab": {"atoms": 42, "thickness_A": 14.2, "surface_cell": {"a": 5.79, "b": 5.79, "gamma": 120.0}}}, "ground_state": {"method": "r²SCAN", "program": "dft", "energy_above_hull_meV_per_atom": 15, "magnetic_order": "ferromagnetic"}, "notes_on_the_results": {"notes": ["In r²SCAN+U (U = 2.4 eV on Ni) the crystal is a metal. Here it's relaxed and cut without the U, which our slabs keep only for closed shells, or for magnets with a clear gap. The slab's d or f electrons may still have settled in other orbitals than the crystal's, which isn't checked directly.", "Another cut of this face gives 1.79 J/m².", "The remaining notes are on the crystal's structure and ground state.", "Learned potentials relaxed some other structures of this formula and put them higher, and DFT didn't calculate them, so one may still be lower."]}, "run_times": {"this_property": ["The learned potential PET-OMat, first guess at the structure, which DFT may not use (14 atoms): 9 s on 4 vCPUs (AMD EPYC).", "The learned potential PET-OMat, screening and relaxations of candidate slabs, 4 runs: from 78 s (at most 96 atoms, 1 face) to 3.7 min (at most 134 atoms, 2 faces) on 16 vCPUs, summing to 11 min.", "r²SCAN relaxation in a fixed cell, 5 runs (spin-polarised, cell with vacuum): from 75 s (42 atoms, 49 k-points, 6 steps) to 4.9 min (84 atoms, 25 k-points, 7 steps) on 16 vCPUs, summing to 17 min.", "r²SCAN single point, 9 runs (spin-polarised): from 64 s (14 atoms, 1,400 k-points) to 6.5 min (84 atoms, 60 k-points, cell with vacuum) on 16 vCPUs, summing to 34 min.", "r²SCAN single point (14 atoms, 1,600 k-points, spin-polarised): 2.0 min on 4 vCPUs (Intel Xeon 6975P-C).", "r²SCAN single point (56 atoms, 70 k-points, spin-polarised, cell with vacuum): 7 s on one H100 GPU.", "r²SCAN single point, 2 runs (spin-polarised): 1.8 min (14 atoms, 1,610 k-points) and 3.6 min (56 atoms, 70 k-points, cell with vacuum) on 16 vCPUs (AMD EPYC).", "r²SCAN relaxation in a fixed cell, 2 runs (56 atoms, 35 k-points, spin-polarised, cell with vacuum): 2.5 min (6 steps) and 3.7 min (9 steps) on 16 vCPUs.", "Together these used 20 vCPU-hours and 7 s of an H100.", "These runs were for 7 cuts of its faces together."]}}